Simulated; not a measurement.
{"formula": "Ba2V2O7", "space_group": "P-1", "property": "infrared spectrum", "method": {"name": "r²SCAN, from the harmonic vibrations at Γ and the Born charges", "program": "dft", "known_error": "In our tests of r²SCAN on 200 measured infrared and Raman lines of 41 crystals, half of the frequencies were within 1.6% and nine in ten within 7%, soft ones worst, but no intensity was compared with a measurement."}, "notes": ["By symmetry, the optical modes are 66Ag, seen in Raman spectra alone; and 63Au, seen in infrared spectra alone.", "The lines are at their harmonic, transverse frequencies. Stability away from Γ wasn't calculated. Only some are described one by one, mostly the strongest. Intensities are areas, averaged over directions and for a mole of the formula as it's written. A relative one has the largest as 100, and is null where symmetry forbids the line. Only the main shares of the kinetic energy are given. A line with no motion named may still stretch bonds.", "The remaining notes are on the crystal's structure and ground state.", "In our tests on thirteen oxides of pentavalent V, the gap in r²SCAN was from 13% narrower than the measured one to 30% wider, and more often wider."], "caution": "Some of these results are doubtful; see the notes after them.", "structure": {"cell": {"a": 7.337, "b": 7.343, "c": 13.572, "alpha": 80.78, "beta": 87.63, "gamma": 89.58}, "sites": [["Ba", "2i", 0.0863, 0.3308, 0.1576], ["Ba", "2i", 0.229, 0.741, 0.345], ["Ba", "2i", 0.3303, 0.2845, 0.8582], ["Ba", "2i", 0.3604, 0.8704, 0.6416], ["V", "2i", 0.1575, 0.8092, 0.0842], ["V", "2i", 0.172, 0.1962, 0.4134], ["V", "2i", 0.23, 0.4011, 0.6036], ["V", "2i", 0.433, 0.8026, 0.8942], ["O", "2i", 0.0049, 0.3233, 0.9541], ["O", "2i", 0.0078, 0.1196, 0.3478], ["O", "2i", 0.0563, 0.9517, 0.1535], ["O", "2i", 0.0911, 0.2853, 0.5249], ["O", "2i", 0.0935, 0.4419, 0.701], ["O", "2i", 0.2912, 0.6626, 0.1586], ["O", "2i", 0.2951, 0.3526, 0.3358], ["O", "2i", 0.2977, 0.9228, 0.9782], ["O", "2i", 0.2992, 0.6676, 0.8361], ["O", "2i", 0.3147, 0.0165, 0.4473], ["O", "2i", 0.3127, 0.598, 0.5393], ["O", "2i", 0.3975, 0.2603, 0.6536], ["O", "2i", 0.3973, 0.3173, 0.0477], ["O", "2i", 0.4803, 0.0331, 0.1957]], "relaxed_in": "r²SCAN", "starting_structure": "a calculated one from the Materials Project"}, "values": {"infrared_active_lines": 63, "strongest_line_cm-1": 727, "its_intensity_km_per_mol": 1365, "total_intensity_km_per_mol": 7217, "highest_polar_longitudinal_frequency_cm-1": 954, "lines": [{"frequency_cm-1": 38, "symmetry": "Ag", "relative_intensity": null, "raman_active": true, "kinetic_energy": "Ba 75%"}, {"frequency_cm-1": 727, "symmetry": "Au", "relative_intensity": 100, "raman_active": false, "kinetic_energy": "O 73%, V 27%", "motion": "stretches V–O antisymmetrically"}, {"frequency_cm-1": 761, "symmetry": "Au", "relative_intensity": 39, "raman_active": false, "kinetic_energy": "O 72%, V 28%", "motion": "stretches V–O antisymmetrically"}, {"frequency_cm-1": 822, "symmetry": "Au", "relative_intensity": 62, "raman_active": false, "kinetic_energy": "O 66%, V 34%", "motion": "stretches V–O antisymmetrically"}, {"frequency_cm-1": 828, "symmetry": "Au", "relative_intensity": 87, "raman_active": false, "kinetic_energy": "O 66%, V 34%", "motion": "stretches V–O antisymmetrically"}, {"frequency_cm-1": 842, "symmetry": "Au", "relative_intensity": 17, "raman_active": false, "kinetic_energy": "O 70%, V 30%", "motion": "stretches V–O antisymmetrically"}, {"frequency_cm-1": 857, "symmetry": "Au", "relative_intensity": 21, "raman_active": false, "kinetic_energy": "O 73%, V 27%", "motion": "stretches V–O antisymmetrically"}, {"frequency_cm-1": 870, "symmetry": "Au", "relative_intensity": 26, "raman_active": false, "kinetic_energy": "O 76%, V 24%", "motion": "stretches V–O antisymmetrically"}, {"frequency_cm-1": 881, "symmetry": "Au", "relative_intensity": 25, "raman_active": false, "kinetic_energy": "O 72%, V 28%", "motion": "stretches V–O antisymmetrically"}, {"frequency_cm-1": 935, "symmetry": "Au", "relative_intensity": 6, "raman_active": false, "kinetic_energy": "O 74%, V 26%", "motion": "stretches V–O"}], "all_absorbing_lines_cm-1": [40, 47, 56, 58, 68, 79, 89, 96, 102, 108, 111, 115, 121, 125, 130, 140, 142, 147, 157, 164, 169, 172, 180, 182, 185, 188, 198, 228, 242, 247, 257, 260, 266, 327, 328, 345, 353, 362, 368, 376, 378, 382, 385, 396, 398, 407, 414, 578, 581, 727, 761, 822, 828, 842, 857, 861, 870, 881, 893, 894, 898, 917, 935], "their_relative_intensities": [0, 0, 1, 0, 0, 1, 1, 3, 0, 2, 4, 1, 9, 8, 7, 1, 6, 2, 3, 0, 1, 2, 2, 4, 1, 3, 1, 2, 1, 0, 2, 0, 0, 0, 1, 0, 0, 1, 2, 4, 3, 0, 1, 3, 2, 0, 1, 3, 4, 100, 39, 62, 87, 17, 21, 11, 26, 25, 14, 2, 13, 9, 6]}, "ground_state": {"method": "r²SCAN", "program": "dft", "energy_above_hull_meV_per_atom": 0, "magnetic_order": "none"}, "notes_on_the_results": {"notes": ["The second strongest line, at 828 cm⁻¹, is 87% as strong as the strongest, so a small error could make them change places.", "The Born charges, as means over directions and each element's atoms, are 2.87 for Ba, 3.39 for V and −1.79 for O.", "The remaining notes are on the crystal's structure and ground state.", "Learned potentials relaxed some other structures of this formula and put them higher, and DFT didn't calculate them, so one may still be lower."]}, "run_times": {"this_property": ["r²SCAN DFPT Γ-point phonons, permittivity and Born charges with their ground state (44 atoms, 18 k-points): 11 min on one H100 GPU."]}}